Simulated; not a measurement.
{"formula": "ZrTi5N6", "space_group": "C2/m", "property": "electric field gradients and quadrupole couplings", "method": {"name": "r²SCAN", "program": "dft", "known_error": "In our tests on 74 crystals, 83 quadrupole couplings of various elements lay typically 10% from the measured ones, and within 25% four times in five, though small ones can be far off."}, "notes": ["The gradients are for atoms at rest. Vzz is the tensor's principal value of largest size. A coupling is the size of eQVzz/h, for the isotope's tabulated quadrupole moment Q (Stone, IAEA, INDC(NDS)-0833, 2021). A site's number counts its element's sites in the structure's order."], "caution": "Some of these results are doubtful; see the notes after them.", "structure": {"cell": {"a": 5.267, "b": 9.135, "c": 5.263, "beta": 109.42}, "sites": [["Zr", "2a", 0, 0, 0], ["Ti", "2d", 0, 0.5, 0.5], ["Ti", "4g", 0, 0.3324, 0], ["Ti", "4h", 0, 0.1703, 0.5], ["N", "4i", 0.2573, 0, 0.7444], ["N", "8j", 0.2436, 0.3292, 0.7438]], "relaxed_in": "r²SCAN", "starting_structure": "a calculated one from the Alexandria database"}, "values": {"sites": {"Zr": {"Vzz_1e21_V_per_m2": -0.39, "asymmetry": 0.39, "isotope": "91Zr", "quadrupole_coupling_size_MHz": 1.65, "highest_NQR_line_MHz": 0.481}, "Ti1": {"Vzz_1e21_V_per_m2": -2.01, "asymmetry": 0.01, "isotope": "49Ti", "quadrupole_coupling_size_MHz": 12.0, "highest_NQR_line_MHz": 2.57}, "Ti2": {"Vzz_1e21_V_per_m2": -0.13, "asymmetry": 0.37, "isotope": "49Ti", "quadrupole_coupling_size_MHz": 0.749, "highest_NQR_line_MHz": 0.158}, "Ti3": {"Vzz_1e21_V_per_m2": 0.78, "asymmetry": 0.16, "isotope": "49Ti", "quadrupole_coupling_size_MHz": 4.69, "highest_NQR_line_MHz": 1.0}, "N1": {"Vzz_1e21_V_per_m2": -1.16, "asymmetry": 0.18, "Vzz_axis": "along its bonds to Ti and Zr", "isotope": "14N", "quadrupole_coupling_size_MHz": 0.574, "highest_NQR_line_MHz": 0.457}, "N2": {"Vzz_1e21_V_per_m2": -0.97, "asymmetry": 0.12, "Vzz_axis": "along its bonds to Ti and Zr", "isotope": "14N", "quadrupole_coupling_size_MHz": 0.481, "highest_NQR_line_MHz": 0.375}}}, "ground_state": {"method": "r²SCAN", "program": "dft", "energy_above_hull_meV_per_atom": 39, "magnetic_order": "none"}, "notes_on_the_results": {"notes": ["By Löwdin's projections, N1's p orbital along the axis of Vzz holds 1.45 electrons, and the two across it 1.43 each on average; N2's p orbital along the axis of Vzz holds 1.44 electrons, and the two across it 1.43 each on average. These counts move charge from anions to cations, so they compare only between sites with like neighbours, and to about 0.03 electron. In our tests an imbalance of under 0.2 electron followed the gradient poorly.", "At Zr, Ti1, Ti2 and Ti3, a coarser mesh of k-points may change the gradient by up to a quarter, or by 0.04 × 10²¹ V/m² where it is small."]}, "run_times": {"this_property": ["r²SCAN single point with electric field gradients, 2 runs (12 atoms): 10 s (768 k-points) and 18 s (12×12×12 k-mesh) on 16 vCPUs (AMD EPYC).", "r²SCAN single point (12 atoms, 768 k-points): 14 s on 16 vCPUs (AMD EPYC).", "Together these used 11 vCPU-minutes."]}}